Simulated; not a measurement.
{"formula": "Ba6Ag5Au", "space_group": "Cmmm", "property": "electric field gradients and quadrupole couplings", "method": {"name": "r²SCAN", "program": "dft", "known_error": "These runs use's own PAW data, which differ from the ground state's."}, "notes": ["The gradients are for atoms at rest. Vzz is the tensor's principal value of largest size. A coupling is the size of eQVzz/h, for the isotope's tabulated quadrupole moment Q (Stone, IAEA, INDC(NDS)-0833, 2021). A site's number counts its element's sites in the structure's order.", "Spin–orbit coupling is left out, which can move the gradients at and beside Au. In our tests it moved some heavy elements' by next to nothing, and Bi's in Bi₂Se₃ by over half."], "caution": "Some of these results are doubtful; see the notes after them.", "values": {"sites": {"Ba1": {"Vzz_1e21_V_per_m2": 1.11, "asymmetry": 0.24, "isotope": "137Ba", "quadrupole_coupling_size_MHz": 6.33, "highest_NQR_line_MHz": 3.19}, "Ba2": {"Vzz_1e21_V_per_m2": null}, "Ag1": {"Vzz_1e21_V_per_m2": -1.45, "asymmetry": 0.62}, "Ag2": {"Vzz_1e21_V_per_m2": 0.97, "asymmetry": 0.36}, "Ag3": {"Vzz_1e21_V_per_m2": null}, "Au": {"Vzz_1e21_V_per_m2": 1.21, "asymmetry": 0.66, "Vzz_axis": "along b", "isotope": "197Au", "quadrupole_coupling_size_MHz": 16.0, "highest_NQR_line_MHz": 8.57}}}, "structure": {"cell": {"a": 5.739, "b": 17.273, "c": 8.118}, "sites": [["Ba", "4k", 0, 0, 0.2566], ["Ba", "8n", 0, 0.3363, 0.2518], ["Ag", "2b", 0.5, 0, 0], ["Ag", "4i", 0, 0.1664, 0], ["Ag", "4j", 0, 0.1716, 0.5], ["Au", "2c", 0.5, 0, 0.5]], "relaxed_in": "r²SCAN", "starting_structure": "a calculated one from the Alexandria database"}, "ground_state": {"method": "r²SCAN", "program": "dft", "energy_above_hull_meV_per_atom": 37, "magnetic_order": "none"}, "notes_on_the_results": {"notes": ["In 10²¹ V/m², Vzz comes out as −0.58 (asymmetry 0.63) at Ba2 and +0.27 (asymmetry 0.89) at Ag3. That isn't given as a value, since it changes much with the k-points.", "At Au, a coarser mesh of k-points changes the gradient by 15%.", "By Löwdin's projections in the DFT code, Au's d orbitals hold 9.72 electrons, and dxy + dx²−y² − (dxz + dyz)/2 − dz² is 0.00, with z along the axis of Vzz. These counts move charge from anions to cations, so they compare only between sites with like neighbours, and to about 0.03 electron. A positive imbalance makes Vzz more positive, but uneven p orbitals, which aren't counted, often outweigh it.", "The gradient at Au is less sure than the known error says. Those of linear gold(I) were 11 to 38% too small, and those of square-planar gold(III) up to 1.9 mm/s off, most of all where the measured one is near zero.", "At Ba1, Ag1 and Ag2, a coarser mesh of k-points may change the gradient by up to a quarter, or by 0.04 × 10²¹ V/m² where it is small.", "Where the asymmetry is near 1, Vzz's sign and axis say little."]}, "run_times": {"this_property": ["r²SCAN single point with electric field gradients (12 atoms, 480 k-points): 3.4 min on 4 vCPUs (Intel Xeon).", "r²SCAN single point with electric field gradients on a coarser k-mesh as a check (12 atoms, 216 k-points): 40 s on 4 vCPUs (Intel Xeon).", "r²SCAN single point (12 atoms, 216 k-points): 22 s on 16 vCPUs (AMD EPYC).", "Together these used 22 vCPU-minutes."]}}